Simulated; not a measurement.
{"formula": "InPSeS3", "space_group": "P1", "property": "piezoelectric response", "method": {"name": "r²SCAN+rVV10, from the Berry phases and stresses of strained cells, the Born charges and the vibrations at Γ, at 0 K, with the response to a field in r²SCAN", "program": "dft", "known_error": "In our tests of r²SCAN on three crystals like wurtzite, d₃₃ was 2 to 20% from the measured one, and a soft crystal's coefficients, or those whose electrons' and atoms' parts largely cancel, can be much further off."}, "notes": ["The coefficients are the independent ones of one domain, in Voigt's notation, with x along a and y in the plane of a and b. e is for a held strain, and d for a free crystal. Both change sign in the inverted crystal.", "The remaining notes are on the crystal's structure and ground state.", "The gap in r²SCAN+rVV10 is typically 20 to 30% too narrow, by our tests."], "structure": {"cell": {"a": 5.692, "b": 5.763, "c": 6.046, "alpha": 117.24, "beta": 117.59, "gamma": 90.48}, "sites": [["In", "1a", 0, 0, 0], ["P", "1a", 0.2583, 0.7604, 0.5043], ["Se", "1a", 0.8713, 0.4353, 0.2512], ["S", "1a", 0.1811, 0.1072, 0.7406], ["S", "1a", 0.3733, 0.835, 0.2628], ["S", "1a", 0.5641, 0.6363, 0.7363]], "relaxed_in": "r²SCAN+rVV10", "starting_structure": "a calculated one from the Open Quantum Materials Database"}, "values": {"largest_longitudinal_e_C_per_m2": 0.24, "largest_longitudinal_d_pC_per_N": 7.3, "largest_shear_d_pC_per_N": 19.6, "size_of_hydrostatic_d_pC_per_N": 2.3, "largest_longitudinal_g_mV_m_per_N": 84.7, "largest_thickness_coupling_k2_percent": 1.5, "largest_shear_thickness_coupling_k2_percent": 2.9, "largest_clamped_film_e31f_C_per_m2": 0.31, "largest_harvesting_figure_GPa": 1.0, "e_C_per_m2": {"e11": 0.03, "e12": -0.01, "e13": -0.01, "e14": -0.02, "e15": 0.0, "e16": 0.01, "e21": 0.05, "e22": 0.04, "e23": 0.04, "e24": 0.08, "e25": -0.02, "e26": 0.02, "e31": -0.19, "e32": 0.23, "e33": 0.04, "e34": 0.04, "e35": 0.03, "e36": -0.21}, "d_pC_per_N": {"d11": 1.5, "d12": 0.2, "d13": -1.4, "d14": -1.2, "d15": 0.4, "d16": 1.2, "d21": 0.9, "d22": 1.4, "d23": -0.3, "d24": 3.8, "d25": -1.2, "d26": 1.0, "d31": -7.1, "d32": 5.0, "d33": 3.1, "d34": 4.0, "d35": 0.5, "d36": -15.3}}, "ground_state": {"method": "r²SCAN+rVV10", "program": "dft", "energy_above_hull_meV_per_atom": 26, "magnetic_order": "none"}, "notes_on_the_results": {"notes": ["Elastic constants, with the atoms free and no field: C₁₁ = 45.0, C₁₂ = 8.5, C₁₃ = 24.7, C₂₂ = 39.1, C₂₃ = 23.5, C₃₃ = 37.9, C₄₄ = 22.1, C₅₅ = 23.2 and C₆₆ = 14.1 GPa, among others.", "The longitudinal e is largest in size along (x, y, z) = (−0.24, 0.75, 0.61), at +0.24 C/m². Of that, −0.41 comes from the electrons with the atoms held, and +0.65 from the atoms' shifts.", "A plate's most nearly longitudinal thickness vibration has a coupling k² of up to 1.5%, with the plate's normal along (x, y, z) = (−0.26, 0.78, 0.57). Along it, the static permittivity with the cell held is 9.1, and the stiffness against stretching is 46 GPa. A shear thickness vibration's k² is up to 2.9%, with the normal along (x, y, z) = (−0.68, 0.29, 0.68). Its motion is along (x, y, z) = (0.34, 0.94, 0.08), with an e of 0.21 C/m² in size and a stiffness at zero field of 17.1 GPa. The static permittivity along that normal is 9.3.", "In a film that its substrate holds in the plane, the transverse coefficient e₃₁,f, which is the charge on its faces for a stretch in the plane, is up to 0.31 C/m² in size, with the film's normal along (x, y, z) = (−0.08, 0.00, 1.00). With that normal, e₃₁,f is −0.31 C/m² for a stretch along (x, y, z) = (0.92, 0.39, 0.07), against +0.30 for one across that. Of the −0.31, +0.48 comes from the electrons with the atoms held, and −0.79 from the atoms' shifts. The harvesting figure e₃₁,f²/ε is up to 1.0 GPa, with the normal along (x, y, z) = (−0.21, −0.08, 0.98), where the film's relative permittivity is 10.4.", "In size, the largest longitudinal d is 7.3 pC/N, along (x, y, z) = (−0.27, 0.67, 0.68). The largest voltage coefficient g of a plate with electrodes on its faces, which is d over the free crystal's permittivity, both along its normal, is 84.7 mV m/N, along (x, y, z) = (−0.30, 0.73, 0.62). The largest shear coefficient of any cut is 19.6 pC/N in size, with the field along (x, y, z) = (0.00, −0.07, 1.00), and the shear in the plane normal to the field. The hydrostatic coefficient, which is the polarisation that an equal pressure on all sides gives, is 2.3 pC/N in size."]}, "run_times": {"this_property": ["r²SCAN+rVV10 finite-difference Γ-point phonons with their ground state (6 atoms, 5×5×5 k-mesh): 2.1 min on 16 vCPUs (Intel Xeon).", "r²SCAN DFPT permittivity and Born charges with their ground state (6 atoms, 5×5×5 k-mesh, further k-points of its own for the field's response): 13 s on 16 vCPUs (AMD EPYC).", "r²SCAN+rVV10 single point with Berry-phase polarisation, 13 runs (6 atoms, 100 k-points): 20 to 24 s each on 4 vCPUs (Intel Xeon), summing to 4.7 min.", "Together these used 55 vCPU-minutes."]}}